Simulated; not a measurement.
{"formula": "Fe3Pd5", "space_group": "Cmmm", "property": "relaxed structure and formation energy", "method": {"name": "r²SCAN", "program": "dft", "known_error": "On magnetic metals in our tests, it missed measured formation enthalpies by 0.08 eV per atom and volumes by 2% on average. Its competing phases and elements may have used one too. Put on one zero, their energies agreed within 0.13 meV per atom in nine of ten, but about one magnetic run in fifty ended in another state."}, "notes": ["A learned potential took the relaxation's first steps, and DFT finished it. No distortion of lower symmetry was looked for, except any that an order of spins or orbitals brings, so the crystal may be unstable against one.", "The hull is built from a list of measured and predicted phases of these elements, in the same method. Most of those were relaxed by a learned potential and then loosely by DFT, which in a few left the potential's cell as it was.", "In our tests the cohesive energies of 22 transition metals missed by 0.4 eV per atom on average, and a compound carries its elements' errors in proportion.", "The states at the Fermi level are averaged over about 0.1 eV.", "A label such as Fe1 counts that element's sites, in the structure's order.", "The formation energy is relative to ferromagnetic bcc Fe and fcc Pd (ferromagnetic in r²SCAN, unlike the real metal; the moments lower it by about 10 meV per atom).", "r²SCAN puts the magnetic metals Cr, Fe and Co too low in energy beside many of their compounds, so one that has been made can seem unstable, most of all where that element is among its competing phases. In our tests, the formation energies of CoSb, Co₂P, Zr₂Co, HfCo₂, FeGe, FeSi and Cr₃Si lay about 0.1 to 0.2 eV per atom above measured ones, but those of Pt's alloys with Cr or Fe (CrPt₃, FePt, FePt₃ and Fe₃Pt) lay about as far below.", "r²SCAN can give a metal moments that are too large, or that the real one lacks, and can choose the wrong order."], "values": {"formation_energy_eV_per_atom": -0.134, "energy_above_hull_meV_per_atom": 18, "cohesive_energy_eV_per_atom": 4.45, "band_gap_eV": 0.0, "states_at_fermi_level_per_eV_per_atom": 0.61, "unenhanced_sommerfeld_coefficient_mJ_per_K2_per_mol_of_atoms": 1.44, "density_g_per_cm3": 10.32, "volume_Å3_per_atom": 14.07, "magnetic_order": "ferromagnetic", "kind_of_order_is_decided_in_this_method": true, "net_moment_μB_per_formula_unit": 11.55, "dimensions_of_bonding": 3, "is_polar": false, "nearest_neighbours_Å": {"Fe–Pd": 2.62}, "neighbours": {"Fe1": "8 Pd (4 at 2.62 and 4 at 2.72 Å) and 4 Fe at 2.74 Å [cuboctahedron]", "Fe2": "10 Pd at 2.67 to 2.77 Å and 2 Fe at 2.74 Å [cuboctahedron]", "Pd1": "4 Fe at 2.71 Å and 8 Pd (4 at 2.72 and 4 at 2.76 Å) [cuboctahedron]", "Pd2": "6 Fe (4 at 2.69 and 2 at 2.72 Å) and 6 Pd at 2.72 Å [cuboctahedron]", "Pd3": "6 Fe (2 at 2.62, 2 at 2.67 and 2 at 2.77 Å) and 6 Pd (4 at 2.72 and 2 at 2.76 Å) [cuboctahedron]"}, "lowest_mixture_of_other_formulas": [{"formula": "FePd2", "space_group": "I4/mmm", "share_of_atoms": 0.9, "formation_energy_eV_per_atom": -0.161, "structure_is_from": "Alexandria"}, {"formula": "Fe3Pd", "space_group": "P4/nmm", "share_of_atoms": 0.1, "formation_energy_eV_per_atom": -0.07, "structure_is_from": "our own calculations"}], "energy_above_that_mixture_meV_per_atom": 18}, "structure": {"cell": {"a": 7.594, "b": 7.77, "c": 3.816}, "sites": [["Fe", "2a", 0, 0, 0], ["Fe", "4j", 0, 0.2532, 0.5], ["Pd", "2b", 0.5, 0, 0], ["Pd", "4e", 0.25, 0.25, 0], ["Pd", "4h", 0.2368, 0, 0.5]], "relaxed_in": "r²SCAN", "before_relaxation": {"source": "a calculated one, made by putting other elements into a structure from the Materials Project or the Crystallography Open Database and relaxing it with the learned potential PET-OMat", "space_group": "Cmmm", "cell": {"a": 7.655, "b": 7.811, "c": 3.813}, "sites": [["Fe", "2a", 0, 0, 0], ["Fe", "4j", 0, 0.2502, 0.5], ["Pd", "2b", 0.5, 0, 0], ["Pd", "4e", 0.25, 0.25, 0], ["Pd", "4h", 0.2365, 0, 0.5]]}}, "notes_on_the_results": {"notes": ["Another structure of this formula, one from Alexandria in space group P4/mmm, lies 14 meV per atom below the crystal. That structure has a formation energy of −0.148 eV per atom and 14.0 Å³ per atom, and is listed with 8 atoms in its primitive cell. On its own mesh of k-points, that structure's gap is zero in r²SCAN.", "The relaxed crystal is itself among the listed phases, one built by analogy with a form of Mn₃Pd₅."]}, "run_times": {"relaxation_and_ground_state": ["The learned potential PET-OMat, first guess at the structure, which DFT may not use (8 atoms): 7 s on 4 vCPUs (Intel Xeon).", "r²SCAN single point, 12 runs: from 9 s (8 atoms, 72 k-points, spin-polarised) to 2.3 min (16 atoms, 192 k-points, spin-polarised, light settings) on 4 vCPUs (Intel Xeon), summing to 9.6 min.", "r²SCAN single point, 9 runs (spin-polarised): from 8 s (16 atoms, 160 k-points, light settings) to 40 s (32 atoms, 80 k-points, light settings) on 16 vCPUs, summing to 3.1 min.", "r²SCAN single point (32 atoms, 224 k-points, spin-polarised): 5 s on one H100 GPU.", "r²SCAN relaxation, 2 runs (8 atoms, 350 k-points, spin-polarised, 6 steps): 21 to 69 s each on 4 vCPUs.", "r²SCAN relaxation, 3 runs (spin-polarised): from 42 s (16 atoms, 200 k-points, 5 steps) to 95 s (32 atoms, 224 k-points, 4 steps) on 16 vCPUs (AMD EPYC), summing to 3.6 min.", "r²SCAN single point, 2 runs (8 atoms, 300 k-points, spin-polarised, light settings): 76 to 83 s each on 4 vCPUs (Intel Xeon).", "r²SCAN single point with band energies (8 atoms, 896 k-points, bands at 283 k-points, spin-polarised): 4 s on one H100 GPU.", "Together these used 2.7 vCPU-hours and 9 s of an H100."]}}